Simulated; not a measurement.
{"formula": "Ba2GeP2", "space_group": "P2_1/c", "property": "dielectric response", "method": {"name": "r²SCAN perturbation theory for the field, and r²SCAN+rVV10 finite displacements for the vibrations, at 0 K", "program": "dft", "known_error": "In our tests against measurements, in r²SCAN, electronic permittivities of main-group and closed-shell compounds were typically 4% too high (65 crystals), and static ones under 20 were 4% off (85, mostly measured at room temperature)."}, "notes": ["In our tests on crystals that have gaps under 1.5 eV and no Pb or Bi, the electronic permittivity was up to 40% off.", "The indices and the reflectance, at normal incidence, hold well below the gap and above the vibrations, and the polarisability is by Clausius and Mossotti's relation. A single permittivity is a mean over directions, and the single index and the reflectance follow from the mean electronic permittivity. The principal indices are listed lowest first, and the birefringence is their spread.", "Tensors have x along a and y in the plane of a and b, and a Born tensor is that of the atom at its site's listed position, with a row for each direction of the field. An element's sites are numbered in the structure's order.", "The listed frequencies are harmonic, at Γ and transverse, with each degenerate set given once. Stability away from Γ wasn't calculated."], "caution": "Some of these results are doubtful; see the notes after them.", "structure": {"cell": {"a": 8.561, "b": 9.536, "c": 7.493, "beta": 105.97}, "sites": [["Ba", "4e", 0.0077, 0.1427, 0.2611], ["Ba", "4e", 0.4805, 0.6628, 0.0993], ["Ge", "4e", 0.357, 0.0296, 0.9737], ["P", "4e", 0.2369, 0.5988, 0.6582], ["P", "4e", 0.2446, 0.096, 0.6726]], "relaxed_in": "r²SCAN+rVV10", "starting_structure": "a calculated one from the Materials Project"}, "values": {"static_permittivity": 16.7, "electronic_permittivity": 9.46, "ionic_permittivity": 7.28, "refractive_index": 3.08, "principal_refractive_indices": [2.929, 3.111, 3.183], "birefringence": 0.253, "reflectance_below_the_gap": 0.259, "electronic_polarisability_Å3_per_formula_unit": 25.9, "static_permittivity_tensor": [[18.7, 0, 1.1], [0, 14.7, 0], [1.1, 0, 16.8]], "electronic_permittivity_tensor": [[9.79, 0, 0.19], [0, 8.58, 0], [0.19, 0, 10.0]], "born_charges_e": [{"site": "Ba1", "mean": 3.1, "tensor": [[4.03, -0.28, 0.74], [-0.04, 2.47, 0.03], [0.57, 0.64, 2.8]]}, {"site": "Ba2", "mean": 1.69, "tensor": [[0.67, -0.03, -0.45], [-0.11, 2.51, 0.13], [-0.14, -0.22, 1.89]]}, {"site": "Ge", "mean": 0.96, "tensor": [[1.11, 0.63, -0.03], [-0.04, 0.04, -1.19], [-0.23, -0.99, 1.73]]}, {"site": "P1", "mean": -2.86, "tensor": [[-3.22, 0.81, 0.58], [0.26, -2.53, -0.25], [0.18, -0.18, -2.84]]}, {"site": "P2", "mean": -2.89, "tensor": [[-2.58, 0.08, -0.84], [0.07, -2.49, 0.82], [-0.37, 0.25, -3.59]]}], "infrared_active_frequencies_cm-1": [59, 63, 65, 69, 73, 78, 84, 86, 92, 106, 107, 120, 130, 137, 147, 163, 166, 168, 176, 192, 193, 199, 208, 323, 324, 363, 368], "permittivity_that_each_adds": [0.01, 0.07, 0.03, 0.53, 0.03, 0.09, 0.01, 0.04, 0.04, 0.91, 0.08, 0.34, 0.39, 1.24, 0.41, 0.09, 0.1, 0.57, 0.39, 0.03, 0.69, 0.22, 0.12, 0.0, 0.31, 0.12, 0.4], "other_optical_frequencies_cm-1": [57, 60, 70, 71, 78, 83, 83, 85, 96, 105, 109, 113, 114, 122, 132, 137, 156, 156, 161, 176, 192, 192, 218, 220, 235, 236, 349, 351, 361, 365], "highest_polar_longitudinal_frequency_cm-1": 392}, "ground_state": {"method": "r²SCAN+rVV10", "program": "dft", "energy_above_hull_meV_per_atom": 0, "magnetic_order": "none"}, "notes_on_the_results": {"notes": ["The least direct gap is only 0.88 eV in r²SCAN+rVV10, whose gaps are usually too narrow, so the electronic permittivity and the figures that grow with it may be too large. In our tests r²SCAN's ε∞ was 7% above measurement in GaAs, but 29% in Cu₂O, whose band edge has d states.", "Of the 7.28 that the ions add to the mean permittivity, 1.24 comes from the vibration at 137 cm⁻¹ (kinetic energy 47% Ge, 34% Ba and 19% P), 0.91 from that at 106 cm⁻¹ (62% Ba and 37% Ge) and 0.69 from that at 193 cm⁻¹ (79% P and 18% Ge). The lowest vibration that adds 0.1 or more is at 69 cm⁻¹ (80% Ba and 10% Ge), and adds 0.53. The polar vibrations' mean frequency, weighted by what each adds and taken over inverse squares, is 127 cm⁻¹.", "The lowest optical vibration's kinetic energy is 93% Ba, and the highest one's 66% P and 34% Ge.", "The structure's symmetry forbids piezoelectricity.", "The remaining notes are on the crystal's structure and ground state.", "At its size, the gap in r²SCAN+rVV10 is typically 20 to 40% too narrow, by our tests, and can be under half the real one."]}, "run_times": {"this_property": ["r²SCAN+rVV10 finite-difference Γ-point phonons with their ground state (20 atoms, 40 k-points): 4.9 min on 16 vCPUs (AMD EPYC).", "r²SCAN DFPT permittivity and Born charges with their ground state (20 atoms, 40 k-points, further k-points of its own for the field's response): 2.7 min on 16 vCPUs (AMD EPYC).", "Together these used 2.0 vCPU-hours."]}}